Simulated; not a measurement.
{"formula": "Lu2MoO6", "space_group": "I-42m", "property": "piezoelectric response", "method": {"name": "r²SCAN, from the Berry phases and stresses of strained cells, the Born charges and the vibrations at Γ, at 0 K", "program": "dft", "known_error": "In our tests of r²SCAN on three crystals like wurtzite, d₃₃ was 2 to 20% from the measured one, and a soft crystal's coefficients, or those whose electrons' and atoms' parts largely cancel, can be much further off."}, "notes": ["The coefficients are the independent ones of one domain, in Voigt's notation, with x along a and y in the plane of a and b. e is for a held strain, and d for a free crystal. Both change sign in the inverted crystal.", "The remaining notes are on the crystal's structure and ground state.", "In a wide-gap oxide of Ti, V, Nb, Ta, Mo or W, the gap in r²SCAN is typically 0 to 15% below the measured edge of absorption, by our tests."], "structure": {"cell": {"a": 4.007, "c": 15.108}, "sites": [["Lu", "4e", 0, 0, 0.3144], ["Mo", "2a", 0, 0, 0], ["O", "4d", 0, 0.5, 0.25], ["O", "8i", 0.2458, 0.2458, 0.0718]], "relaxed_in": "r²SCAN", "starting_structure": "a calculated one from the Alexandria database"}, "values": {"largest_longitudinal_e_C_per_m2": 0.3, "largest_longitudinal_d_pC_per_N": 3.2, "largest_shear_d_pC_per_N": 7.7, "size_of_hydrostatic_d_pC_per_N": 0.0, "largest_longitudinal_g_mV_m_per_N": 31.2, "largest_thickness_coupling_k2_percent": 0.4, "largest_shear_thickness_coupling_k2_percent": 2.1, "largest_clamped_film_e31f_C_per_m2": 0.42, "largest_harvesting_figure_GPa": 1.6, "e_C_per_m2": {"e14": -0.31, "e36": -0.15}, "d_pC_per_N": {"d14": -7.7, "d36": -1.5}, "elastic_constants_GPa": {"C11": 182, "C12": 128, "C13": 111, "C33": 237, "C44": 40.9, "C66": 99.8}}, "ground_state": {"method": "r²SCAN", "program": "dft", "energy_above_hull_meV_per_atom": 63, "magnetic_order": "none"}, "notes_on_the_results": {"notes": ["The longitudinal e is largest in size along (x, y, z) = (0.58, 0.58, 0.58), at −0.30 C/m². Of that, −0.24 comes from the electrons with the atoms held, and −0.06 from the atoms' shifts, to which the vibration at 73 cm⁻¹ (43% O, 29% Mo and 28% Lu, by kinetic energy) gives −0.35.", "A plate's most nearly longitudinal thickness vibration has a coupling k² of up to 0.4%, with the plate's normal along (x, y, z) = (0.55, 0.55, 0.63). Along it, the static permittivity with the cell held is 11.4, and the stiffness against stretching is 222 GPa. A shear thickness vibration's k² is up to 2.1%, with the normal along the lattice's [110]. Its motion is along (x, y, z) = (0.00, 0.00, 1.00), with an e of 0.31 C/m² in size and a stiffness at zero field of 40.9 GPa. The static permittivity along that normal is 13.0.", "In a film that its substrate holds in the plane, the transverse coefficient e₃₁,f, which is the charge on its faces for a stretch in the plane, is up to 0.42 C/m² in size, with the film's normal along (x, y, z) = (0.62, 0.62, 0.48). With that normal, e₃₁,f is +0.42 C/m² for a stretch along (x, y, z) = (−0.34, −0.34, 0.87), against +0.22 for one across that. Of the +0.42, +0.27 comes from the electrons with the atoms held, and +0.15 from the atoms' shifts, to which the vibration at 73 cm⁻¹ (43% O, 29% Mo and 28% Lu, by kinetic energy) gives +0.59. The harvesting figure e₃₁,f²/ε is up to 1.6 GPa, with the normal along (x, y, z) = (0.61, 0.61, 0.51), where the film's relative permittivity is 12.0.", "In size, the largest longitudinal d is 3.2 pC/N, along (x, y, z) = (0.58, 0.58, 0.58). The largest voltage coefficient g of a plate with electrodes on its faces, which is d over the free crystal's permittivity, both along its normal, is 31.2 mV m/N, along (x, y, z) = (0.55, 0.55, 0.63). The largest shear coefficient of any cut is 7.7 pC/N in size, with the field along a, and the shear in the plane normal to the field. The crystal isn't polar, so an equal pressure on all sides gives no polarisation.", "The remaining notes are on the crystal's structure and ground state.", "The crystal lies 63 meV per atom above another structure of this formula, one from the Materials Project in space group C2/c."]}, "run_times": {"this_property": ["r²SCAN DFPT Γ-point phonons, permittivity and Born charges with their ground state (9 atoms, 64 k-points, further k-points of its own for the field's response): 47 s on 4 vCPUs (AMD EPYC).", "r²SCAN single point with Berry-phase polarisation, 5 runs (9 atoms, 6×6×6 k-mesh): 12 to 19 s each on 4 vCPUs (AMD EPYC), summing to 74 s.", "Together these used 8.1 vCPU-minutes."]}}